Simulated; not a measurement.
{"formula": "Mo4Rh2Ir3", "space_group": "C2/m", "property": "plasma frequency and Fermi velocity", "method": {"name": "r²SCAN", "program": "The DFT code and BoltzTraP2 26.3.1", "known_error": "In our tests on 28 metals, its plasma frequencies missed the measured ones by 13% in the median and were mostly too high, most of all in the magnets Fe and FeSn, at 1.7 and 2.6 times the measured."}, "notes": ["BoltzTraP2 interpolated the bands from 8572 irreducible k-points. The sums over the Fermi surface are at 300 K, without spin–orbit coupling. The plasma frequency is Drude's, unscreened. All electrons are taken to have one mean free path λ, which isn't calculated. Correlations that make electrons heavier are left out."], "values": {"plasma_frequency_eV": 4.95, "rms_fermi_velocity_1e5_m_per_s": 4.33, "resistivity_times_mean_free_path_1e-16_ohm_m2": 9.55, "lowest_plasma_frequency_eV": 4.26, "highest_plasma_frequency_eV": 5.35, "resistivity_times_mean_free_path_along_best_axis_1e-16_ohm_m2": 8.2, "resistivity_times_mean_free_path_along_worst_axis_1e-16_ohm_m2": 12.4}, "structure": {"cell": {"a": 8.727, "b": 3.88, "c": 8.204, "beta": 108.69}, "sites": [["Mo", "4i", 0.0098, 0, 0.336], ["Mo", "4i", 0.3308, 0, 0.107], ["Rh", "4i", 0.3347, 0, 0.78], ["Ir", "2a", 0, 0, 0], ["Ir", "4i", 0.3341, 0, 0.4416]], "relaxed_in": "r²SCAN", "starting_structure": "a calculated one from the Alexandria database"}, "ground_state": {"method": "r²SCAN", "program": "dft", "energy_above_hull_meV_per_atom": 85, "magnetic_order": "none"}, "notes_on_the_results": {"notes": ["The plasma frequency is 5.35 eV along b, 5.17 at 6° from the normal to the ab plane and 4.26 at 6° from a, with a root mean square of 4.95. On their own k-mesh, these sums have 0.73 states per eV and atom at the Fermi level.", "The resistivity times λ is 8.20 × 10⁻¹⁶ Ω m² along b, 8.98 at 6° from the normal to the ab plane and 12.4 at 6° from a, with a harmonic mean of 9.55."]}, "run_times": {"this_property": ["r²SCAN single point with band energies, 18 runs (9 atoms, 320 k-points): from 10 s (bands at 164 k-points) to 29 s (bands at 1,072 k-points) on 16 vCPUs (AMD EPYC), summing to 5.7 min.", "BoltzTraP2, band interpolation and Boltzmann transport, 3 runs (9 atoms): from 4 s (8 bands, 164 irreducible k-points) to 11 s (9 bands, 1,101 irreducible k-points) on 4 vCPUs (AMD EPYC), summing to 20 s.", "BoltzTraP2, band interpolation and Boltzmann transport, 2 runs (9 atoms, 9 bands): 30 s (3,232 irreducible k-points) and 2.9 min (8,572 irreducible k-points) on 32 vCPUs (Intel Xeon).", "Together these used 3.3 vCPU-hours."]}}